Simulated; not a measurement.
{"property": "binding energies and charge levels of a defect pair", "host": "wurtzite ZnO", "formula": "ZnO", "space_group": "P6_3mc", "defect": "Ag on a site of Zn next to Na on a site of Zn", "symbol": "Ag_Zn–Na_Zn", "method": "The defects' values and the gaps are calculated by DFT, and not measured. The main ones are the hybrid HSE06's, with PBE0's and r²SCAN's beside them where those were obtained. The program is the DFT code, a plane-wave PAW code, at 420 eV, with one mean-value k-point in each supercell. In every functional the cell is held at r²SCAN's lattice, and the host's sites and the distances between them are r²SCAN's. At each charge r²SCAN relaxed many starts in the small cell (sites, bonds made or broken, spins and random moves), and the best of those in the main cell. HSE06 then relaxed the best few at the charges that might be stable, with further starts where a carrier might settle on one atom. PBE0, whose gap is wider, relaxed HSE06's lowest states again. Charged cells have Kumagai and Oba's correction (Phys. Rev. B 89, 195205), by our own code, with the static permittivity. Band edges are the perfect crystal's in the same functional, a hybrid's from a coarse mesh plus r²SCAN's change to a fine one, and they aren't shifted to the measured gap. As a check of the size, r²SCAN's lowest structures were relaxed again in the large cell. There is no spin–orbit coupling, dispersion term or vibrational energy. Each run's spin is collinear and fixed. Open shells with no net spin were tried only on dangling bonds in a covalent crystal, or where some moments had turned over by themselves. Holes on separate anions were mostly tried only with parallel spins, so their net spin is undecided.", "known_error": "Against 60 measured levels of pairs, most of them in Si and none a deep one in an oxide, this method's HSE06 missed by 0.09 eV on average and by at most 0.42, so close levels or spins may be in the wrong order, and 14 of the 60 came out metastable or at or beyond a band's edge. Against 18 measured binding energies HSE06 missed by 0.21 eV on average and by at most 0.74, nearly always binding too strongly. Other functionals' values weren't checked against measurements. Levels in wide-gap oxides and nitrides are probably less sure, since they move with the share of exact exchange. The large cell moved about 95% of r²SCAN's levels and bindings by 0.09 eV or less, though it tends to move a layered host's further. Searching 61 defects again, with three times the random moves, found a lower state in HSE06 for 5 of them, by 0.2 to 0.5 eV, and at 7 of 183 stable charges.", "definitions": "The two parts are nearest neighbours of their kinds of site, and an interstitial lies beside its partner or on an atom beside it. A binding energy is the separate parts' energy less the pair's, so it's positive where they attract. At a fixed charge the parts share it in the cheapest way that their counted states allow, which may leave a hole (h⁺) or an electron (e⁻) to the crystal. At a given Fermi level each has its own stable charge, and electrons come and go at that level. A neutral defect is the lowest of its neutral state and its charged ones with their carriers given to the crystal, at the band's edge or self-trapped. Each charge has the lowest sites, shape and spin that were found for it, so a level may join states on unlike sites. Levels are thermodynamic. Stable charges, structures and unlabelled values are HSE06's. A level at or just beyond an edge is of a localised state, and may lie inside the real gap, above all where HSE06's is too narrow. Another functional's values are for the same charges, from its own valence band, and may lie outside its own gap. They're left out where no such state was obtained in it, or its lowest isn't counted. A state isn't counted if a carrier has over 30% of its weight spread on the far half of the atoms, so shallow, hydrogen-like levels are missing, and such a donor or acceptor shows as charged across the gap. Nor is one in which the host breaks down at an extreme charge, by joining its anions with more holes than the parts bring or by further atoms leaving their sites, though most that have a milder charge's shape do count, as do most pairs with v_O at +2. Such states weren't searched in full. A state's energy is its cell's less the perfect cell's, with its electrons exchanged at the valence band's top and no reservoir for its atoms. Its nearest atoms are in Å from its middle. An atom's moment is the spin in its share of the cell, which can be a neighbour's dangling bond's. A small v is a vacancy.", "notes_with_values_in_HSE06_unless_they_name_another_method": ["Some of these results are doubtful; see the notes after them."], "band_gap_eV": {"HSE06": 2.53, "PBE0": 3.21, "r2SCAN": 1.24}, "binding_energies": {"at_fixed_charge": [{"reaction": "Ag_Zn(+1) + Na_Zn(-1) → Ag_Zn–Na_Zn(0)", "binding_eV": {"HSE06": 0.58, "PBE0": 0.59, "r2SCAN": 0.43, "r2SCAN_in_the_large_cell": 0.42}}, {"reaction": "Ag_Zn(0) + Na_Zn(-1) → Ag_Zn–Na_Zn(-1)", "binding_eV": {"HSE06": 0.21, "PBE0": 0.2, "r2SCAN": 0.15, "r2SCAN_in_the_large_cell": 0.16}}, {"reaction": "Ag_Zn(-1) + Na_Zn(-1) → Ag_Zn–Na_Zn(-2)", "binding_eV": {"HSE06": -0.49, "PBE0": -0.5, "r2SCAN": -0.47, "r2SCAN_in_the_large_cell": -0.46}}], "by_fermi_level_in_HSE06": [{"fermi_level": "the valence band's top", "reaction": "Ag_Zn(+1) + Na_Zn(-1) → Ag_Zn–Na_Zn(0)", "binding_eV": {"HSE06": 0.58}}, {"fermi_level": "mid-gap", "reaction": "Ag_Zn(-1) + Na_Zn(-1) → Ag_Zn–Na_Zn(-1) + e⁻", "binding_eV": {"HSE06": 0.08}}, {"fermi_level": "the conduction band's bottom", "reaction": "Ag_Zn(-1) + Na_Zn(-1) → Ag_Zn–Na_Zn(-2)", "binding_eV": {"HSE06": -0.49}}], "between_neutral_defects_in_HSE06": {"binding_eV": {"HSE06": 0.86}, "with_their_carriers_in_the_crystal": ["Na_Zn(-1)"]}, "further_apart_in_r2SCAN": {"charge": -2, "about": "Some pairings beyond nearest neighbours, on the nearest pair's kinds of site, each relaxed once at its spin, with no search. A negative energy means that it's bound more strongly.", "pairings": [{"sites_apart_Å": 4.56, "energy_above_the_nearest_pair_eV": {"r2SCAN": -0.18}}, {"sites_apart_Å": 4.56, "energy_above_the_nearest_pair_eV": {"r2SCAN": -0.15}}]}}, "stable_charges_in_HSE06": [0, -1, -2], "charge_transition_levels": [{"transition": "(0/-1)", "above_valence_band_eV": {"HSE06": 0.66, "PBE0": 1.01, "r2SCAN": 0.19, "r2SCAN_in_the_large_cell": 0.19}, "below_conduction_band_in_HSE06_eV": 1.88}, {"transition": "(-1/-2)", "above_valence_band_eV": {"HSE06": 1.84, "PBE0": 2.2, "r2SCAN": 1.11, "r2SCAN_in_the_large_cell": 1.11}, "below_conduction_band_in_HSE06_eV": 0.69}], "parts_alone": {"Ag_Zn": {"stable_charges_in_HSE06": [1, 0, -1], "charge_transition_levels": [{"transition": "(+1/0)", "above_valence_band_eV": {"HSE06": 0.28, "PBE0": 0.62, "r2SCAN": -0.09, "r2SCAN_in_the_large_cell": -0.07}, "below_conduction_band_in_HSE06_eV": 2.25}, {"transition": "(0/-1)", "above_valence_band_eV": {"HSE06": 1.14, "PBE0": 1.5, "r2SCAN": 0.49, "r2SCAN_in_the_large_cell": 0.5}, "below_conduction_band_in_HSE06_eV": 1.39}]}, "Na_Zn": {"stable_charges_in_HSE06": [-1], "charge_transition_levels": []}}, "states": [{"method": "HSE06", "charge": 2, "stable_for_fermi_levels_eV": null, "net_spin_μB": 4, "structure": "One Ag lies on a 4-fold site of Zn, with 4 O at 2.04 to 2.08 Å. One Na lies on a 4-fold site of Zn, with 4 O at 2.14 to 2.27 Å. Those two atoms are 3.27 Å apart. Its largest moments, in μB, are 0.70 on Ag, 0.69 on O, 0.52 on O, 0.46 on O, 0.45 on O and 0.45 on O.", "energy_eV": {"HSE06": -2435.166}, "of_which_Kumagai_Oba_correction_eV": 0.73}, {"method": "HSE06", "charge": 1, "stable_for_fermi_levels_eV": null, "net_spin_μB": 3, "structure": "One Ag lies on a 4-fold site of Zn, with 4 O at 2.04 to 2.08 Å. One Na lies on a 4-fold site of Zn, with 4 O at 2.16 to 2.24 Å. Those two atoms are 3.29 Å apart. Its largest moments, in μB, are 0.69 on Ag, 0.54 on O, 0.45 on O, 0.44 on O and 0.43 on O.", "energy_eV": {"HSE06": -2435.633}, "of_which_Kumagai_Oba_correction_eV": 0.225}, {"method": "HSE06", "charge": 0, "stable_for_fermi_levels_eV": [0.0, 0.66], "net_spin_μB": 2, "structure": "One Ag lies on a 4-fold site of Zn, with 4 O at 2.06 to 2.13 Å. One Na lies on a 4-fold site of Zn, with 4 O at 2.17 to 2.24 Å. Those two atoms are 3.20 Å apart. Its largest moments, in μB, are 0.61 on Ag, 0.43 on O, 0.37 on O and 0.35 on O.", "energy_eV": {"HSE06": -2435.705}, "of_which_Kumagai_Oba_correction_eV": 0, "nearest_atoms": ["Ag 0.01 -0.89 -1.33", "Na -0.01 0.89 1.33", "O 0.00 -1.26 0.70", "O 1.68 -2.01 -1.93", "O -1.68 -1.99 -1.94", "O -0.02 1.13 -2.01", "O -1.79 1.91 0.62", "O 1.77 1.91 0.62", "O -0.01 0.87 3.51"], "next_state_found": {"method": "HSE06", "higher_by_eV": {"HSE06": 0.05}, "net_spin_μB": 2, "structure": "One Ag lies on a 4-fold site of Zn, with 4 O at 2.07 to 2.13 Å. One Na lies on a 4-fold site of Zn, with 4 O at 2.16 to 2.22 Å. Those two atoms are 3.33 Å apart. Its largest moments, in μB, are 0.60 on Ag, 0.46 on O, 0.38 on O, 0.28 on O and 0.10 on O."}}, {"method": "HSE06", "charge": -1, "stable_for_fermi_levels_eV": [0.66, 1.84], "net_spin_μB": 1, "structure": "One Ag lies on a 4-fold site of Zn, with 4 O at 2.02 to 2.26 Å. One Na lies on a 4-fold site of Zn, with 4 O at 2.17 to 2.25 Å. Those two atoms are 2.96 Å apart. Its largest moments, in μB, are 0.43 on Ag and 0.28 on O.", "energy_eV": {"HSE06": -2435.05}, "of_which_Kumagai_Oba_correction_eV": 0.124, "nearest_atoms": ["Ag 0.00 -0.80 -1.24", "Na 0.00 0.80 1.24", "O 0.00 -1.38 0.70", "O 0.00 1.08 -2.21", "O 0.00 0.81 3.42", "O 1.76 1.84 0.48", "O -1.76 1.84 0.48", "O 1.73 -2.01 -2.05", "O -1.73 -2.01 -2.05"]}, {"method": "HSE06", "charge": -2, "stable_for_fermi_levels_eV": [1.84, 2.53], "net_spin_μB": 0, "structure": "One Ag lies on a 4-fold site of Zn, with 4 O at 2.21 to 2.34 Å. One Na lies on a 4-fold site of Zn, with 4 O at 2.13 to 2.21 Å. Those two atoms are 3.05 Å apart.", "energy_eV": {"HSE06": -2433.213}, "of_which_Kumagai_Oba_correction_eV": 0.619, "nearest_atoms": ["Ag 0.00 -0.93 -1.21", "Na 0.00 0.93 1.21", "O 0.00 -1.19 0.99", "O 1.81 1.91 0.50", "O -1.81 1.91 0.50", "O 0.00 0.87 3.42", "O 0.00 1.14 -2.15", "O -1.81 -2.08 -2.15", "O 1.81 -2.08 -2.15"], "next_state_found": {"method": "HSE06", "higher_by_eV": {"HSE06": 0.04}, "net_spin_μB": 0, "structure": "One Ag lies on a 4-fold site of Zn, with 4 O at 2.21 to 2.36 Å. One Na lies on a 4-fold site of Zn, with 4 O at 2.15 to 2.19 Å. Those two atoms are 3.22 Å apart."}}], "search": {"charges_tried": [-4, -3, -2, -1, 0, 1, 2], "r2SCAN_relaxations_in_the_small_cell": 301, "r2SCAN_relaxations_in_the_main_cell": 31, "HSE06_relaxations": 28}, "host_crystal": {"lattice": "relaxed in r²SCAN", "primitive_cell_Å": ["3.2351 0.0000 0.0000", "-1.6176 2.8017 0.0000", "0.0000 0.0000 5.2112"], "atoms_Å": ["Zn 0.0000 1.8678 5.2096", "Zn 1.6176 0.9339 2.6040", "O 0.0000 1.8678 1.9767", "O 1.6176 0.9339 4.5823"], "static_permittivity_in_r2SCAN_xx_yy_zz": [8.8, 8.8, 9.7], "supercells": {"small": {"atoms": 72, "nearest_image_Å": 10}, "main": {"atoms": 140, "nearest_image_Å": 12.4, "matrix": [[2, 4, -1], [1, -3, -1], [-4, -3, -1]], "k_point": [0.23, -0.23, 0.25]}, "large": {"atoms": 280, "nearest_image_Å": 16}}}, "notes_on_the_results": {"notes_with_values_in_HSE06_unless_they_name_another_method": ["Na_Zn(+1) has a state whose carrier is too diffuse for this cell (37% of it is on the far half of the atoms), which isn't counted. As the cell gives it, it would be stable by up to 0.08 eV, so a level near that band may be missing.", "Na_Zn(0) has a state whose carrier is too diffuse for this cell (36% of it is on the far half of the atoms), which isn't counted. As the cell gives it, it would be stable by up to 0.20 eV, so a level near that band may be missing.", "HSE06 localised no hole on Na_Zn, so a deep level is probably missing. Published DFT with a correction for holes (Lany and Zunger, 2009, arXiv:0905.0018) puts the hole on one O, and (0/-1) at 0.79 eV above the valence band. If so, bindings between neutral defects or at a Fermi level under that one may be off by up to that much."]}, "run_times": ["search of many r²SCAN relaxations, four at a time, in the small cell, 9 runs (72 atoms): 596 to 1,511 s each on 16 vCPUs (AMD EPYC, Intel Xeon).", "r²SCAN relaxation, in the main cell, 36 runs: 40 to 288 s each on 8 vCPUs (AMD EPYC, Intel Xeon).", "HSE06 band edges, in the primitive cell (4 atoms): 8 s on 32 vCPUs (AMD EPYC).", "r²SCAN band edges, in the primitive cell, 2 runs (4 atoms): 5 to 10 s each on 32 vCPUs (AMD EPYC).", "HSE06 relaxation, in the main cell, 29 runs: 5 to 34 s each on one H100.", "r²SCAN relaxation, in the large cell: 57 s on 32 vCPUs (AMD EPYC).", "r²SCAN relaxation, in the large cell, 4 runs: 6 to 10 s each on one H100.", "PBE0 relaxation, in the main cell, 5 runs: 5 to 12 s each on one H100.", "PBE0 band edges, in the primitive cell (4 atoms): 7 s on 32 vCPUs (AMD EPYC)."]}